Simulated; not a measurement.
{"material": "amorphous Al₀.₇La₀.₃O₁.₅ on InGaAs₂", "family": "amorphous insulators on silicon, germanium and other cubic channels", "design": {"channel": "InGaAs2", "host": "Al", "guest": "La", "share": 0.3, "nitrogen": 0}, "what": "one periodic stack of amorphous Al₀.₇La₀.₃O₁.₅ and InGaAs₂(001), with two interfaces", "formula": "Al42Ga24In24La18As40O102", "method": "A stack is periodic, with two abrupt interfaces on InGaAs₂(001), and has no native oxide, interlayer, hydrogen or fixed charge. Both of the channel's faces end in Ga and In. The insulator has just enough extra anions to take the electrons of the faces' cut bonds. The channel is an unstrained, ordered cell of eight atoms, and not a random alloy. The insulator was melted and quenched between the faces by the learned potential PET-MAD, with every mass set to 25 u, under restraints that keep the channel whole, its back bonds free of anions, the anions apart and the film unpolarised. Then r²SCAN relaxed it for up to about eight steps at one k-point, with the channel's inner planes held, and lined up the two sides by the potentials at their atoms. The insulator's edges are medians over 6 cells of the glass alone, which PET-MAD quenched and r²SCAN relaxed. They are from PBE0 with 1/ε∞ of exact exchange, in one snapshot of PET-MAD's zero-point and 300 K vibrations. The channel's edges are HSE06's at r²SCAN's lattice, with the valence edge raised as spin–orbit coupling raises r²SCAN's. The code is our DFT code, but for the channel's lattice and spin–orbit shift and the glass's ε∞, which are VASP's.", "check_against_measurements": {"summary": "This method failed its check, against internal photoemission from one group on 12 channels and photoemission from seven groups on silicon. Between channels, a change in the insulator's conduction edge over the channel's valence edge was 0.68 eV off (root mean square), where 0.5 was allowed and predicting no change gives 0.70. A change of insulator was 0.69 eV off for electrons, against 0.64, and 0.87 for holes, against 0.92. Without silica, both were about twice as far off as predicting no change. Against internal photoemission, the conduction edges of insulators other than silica lay 0.5 eV too low on silicon, on average, and 0.5 eV too high on germanium. Barriers for holes were 0.7 eV too high on average, and Al₂O₃'s and HfO₂'s on silicon 0.9 to 2.3 eV too high. Nine of the alloy channels weren't compared, SiGe among them. The channel's gap, which the barrier for electrons subtracts, is unchecked, as are the density, the permittivity and the bonds.", "properties": {}}, "caveats": ["The potential feels no long-range field, and it sets where the ions near the interface end up, and so the interface's dipole. Melting eight pairs again in r²SCAN moved their mean barriers by up to 0.7 eV, and the standard errors leave that out.", "A stack has a gap if r²SCAN gives it over 0.3 eV at its one k-point. The others are averaged in, and the mean is unsound if they are the majority.", "By our own rule, a cell is partly crystallised if its cations' strongest Bragg peak is over half a perfect crystal's. Glassy ones have 0.15 to 0.4 of it, and some lie between.", "The hybrid's gaps of these glasses can miss those of real films by about 2 eV either way. Silica's is 9.9 eV against a measured 8.9 (Afanas'ev and Stesmans, 2000)."], "against_photoemission": "This very pair wasn't compared. In the check's Al₂O₃ on InGaAs₂, the insulator's conduction edge over the channel's valence edge is 0.27 eV below one group's measured value, and the barrier for holes is 1.33 eV above what follows from that group's gap of the insulator. This design may miss by another amount.", "this_stack": {"electron_barrier_ev": 3.075, "hole_barrier_ev": 2.89, "r2scan_gap_at_one_k_point_ev": 1.544}, "mean_of_all_stacks": {"electron_barrier_ev": 3.164, "hole_barrier_ev": 2.801, "percent_with_a_gap": 100.0}, "partly_crystallised": false, "strongest_bragg_peak_of_the_cations": 0.184, "mean_atom_of_the_channel_faces": {"bonds_to_insulator_anions": 2.25, "bonds_to_insulator_cations": 0.375, "bonds_along_the_face": 0.0, "share_with_under_four_bonds": 0.0}, "largest_force_left_ev_angstrom": 0.068, "quench_ps": 13.8, "structure_from_learned_potential": {"lattice_angstrom": [[11.782, 0.0, 0.0], [0.0, 11.782, 0.0], [0.0, 0.0, 32.331]], "sites_fractional": [["Ga", 0.9969, 0.0199, 0.4513], ["In", 0.2322, 0.227, 0.4535], ["Ga", 0.9795, 0.5134, 0.4575], ["In", 0.2792, 0.8026, 0.4657], ["Ga", 0.5228, 0.9833, 0.4539], ["In", 0.7955, 0.289, 0.4582], ["Ga", 0.5035, 0.5162, 0.4414], ["In", 0.7185, 0.7279, 0.4566], ["As", 0.1157, 0.3827, 0.4131], ["As", 0.3966, 0.122, 0.4138], ["As", 0.1145, 0.8739, 0.4144], ["As", 0.3714, 0.6452, 0.4078], ["As", 0.6238, 0.3708, 0.412], ["As", 0.8875, 0.1435, 0.4064], ["As", 0.6251, 0.8689, 0.4054], ["As", 0.8765, 0.6312, 0.4094], ["Ga", 0.0086, 0.259, 0.3631], ["In", 0.252, 0.0001, 0.3665], ["Ga", 0.0033, 0.7503, 0.3651], ["In", 0.2499, 0.502, 0.3649], ["Ga", 0.5011, 0.248, 0.3652], ["In", 0.7572, 0.0074, 0.3636], ["Ga", 0.4977, 0.7492, 0.362], ["In", 0.7499, 0.4993, 0.3633], ["As", 0.1151, 0.125, 0.3189], ["As", 0.385, 0.375, 0.3189], ["As", 0.1151, 0.625, 0.3189], ["As", 0.385, 0.875, 0.3189], ["As", 0.6151, 0.125, 0.3189], ["As", 0.885, 0.375, 0.3189], ["As", 0.6151, 0.625, 0.3189], ["As", 0.885, 0.875, 0.3189], ["Ga", 0.0, 0.0, 0.2733], ["In", 0.25, 0.25, 0.2733], ["Ga", 0.0, 0.5, 0.2733], ["In", 0.25, 0.75, 0.2733], ["Ga", 0.5, 0.0, 0.2733], ["In", 0.75, 0.25, 0.2733], ["Ga", 0.5, 0.5, 0.2733], ["In", 0.75, 0.75, 0.2733], ["As", 0.1151, 0.375, 0.2278], ["As", 0.385, 0.125, 0.2278], ["As", 0.1151, 0.875, 0.2278], ["As", 0.385, 0.625, 0.2278], ["As", 0.6151, 0.375, 0.2278], ["As", 0.885, 0.125, 0.2278], ["As", 0.6151, 0.875, 0.2278], ["As", 0.885, 0.625, 0.2278], ["Ga", 0.0, 0.25, 0.1822], ["In", 0.25, 0.0, 0.1822], ["Ga", 0.0, 0.75, 0.1822], ["In", 0.25, 0.5, 0.1822], ["Ga", 0.5, 0.25, 0.1822], ["In", 0.75, 0.0, 0.1822], ["Ga", 0.5, 0.75, 0.1822], ["In", 0.75, 0.5, 0.1822], ["As", 0.1151, 0.125, 0.1367], ["As", 0.385, 0.375, 0.1367], ["As", 0.1151, 0.625, 0.1367], ["As", 0.385, 0.875, 0.1367], ["As", 0.6151, 0.125, 0.1367], ["As", 0.885, 0.375, 0.1367], ["As", 0.6151, 0.625, 0.1367], ["As", 0.885, 0.875, 0.1367], ["Ga", 0.997, 0.9989, 0.0912], ["In", 0.2577, 0.2457, 0.0918], ["Ga", 0.0053, 0.4961, 0.093], ["In", 0.2505, 0.7571, 0.0872], ["Ga", 0.4991, 0.9998, 0.0938], ["In", 0.7421, 0.2557, 0.0901], ["Ga", 0.4945, 0.5058, 0.088], ["In", 0.7528, 0.7499, 0.0941], ["As", 0.1283, 0.3766, 0.0476], ["As", 0.3932, 0.1199, 0.0454], ["As", 0.1139, 0.8887, 0.0396], ["As", 0.3984, 0.6443, 0.0375], ["As", 0.6075, 0.3808, 0.0401], ["As", 0.8638, 0.1087, 0.0485], ["As", 0.6338, 0.8937, 0.0523], ["As", 0.8855, 0.6235, 0.0518], ["Ga", 0.9735, 0.2583, 0.0202], ["In", 0.2424, 0.0352, 0.9939], ["Ga", 0.0024, 0.7335, 0.0051], ["In", 0.2299, 0.5377, 0.0014], ["Ga", 0.5143, 0.231, 0.997], ["In", 0.7158, 0.0142, 0.989], ["Ga", 0.5628, 0.7719, 0.9992], ["In", 0.7575, 0.5082, 0.0018], ["O", 0.8519, 0.972, 0.7385], ["O", 0.2431, 0.7632, 0.8226], ["O", 0.2168, 0.6959, 0.5971], ["O", 0.6598, 0.7337, 0.6194], ["O", 0.4548, 0.726, 0.639], ["O", 0.8612, 0.1417, 0.809], ["La", 0.7533, 0.9186, 0.6164], ["O", 0.602, 0.4685, 0.6329], ["O", 0.0934, 0.3137, 0.8274], ["O", 0.042, 0.5963, 0.5004], ["O", 0.4983, 0.4186, 0.7439], ["Al", 0.2256, 0.616, 0.8148], ["Al", 0.1993, 0.0867, 0.748], ["O", 0.8765, 0.2006, 0.7213], ["O", 0.2805, 0.2797, 0.5134], ["Al", 0.6665, 0.2396, 0.9163], ["Al", 0.2688, 0.2955, 0.9423], ["Al", 0.6927, 0.514, 0.6733], ["Al", 0.0513, 0.1268, 0.9321], ["Al", 0.7685, 0.0296, 0.5113], ["La", 0.1087, 0.5389, 0.7258], ["O", 0.9972, 0.3862, 0.9108], ["Al", 0.8606, 0.1666, 0.6681], ["La", 0.2353, 0.8584, 0.8921], ["O", 0.3306, 0.6896, 0.5134], ["La", 0.9722, 0.772, 0.5249], ["O", 0.8168, 0.0207, 0.5629], ["Al", 0.7831, 0.6959, 0.9426], ["O", 0.9106, 0.3973, 0.4865], ["Al", 0.5807, 0.0723, 0.8506], ["Al", 0.323, 0.8661, 0.7962], ["O", 0.9529, 0.1992, 0.9626], ["La", 0.3821, 0.5207, 0.6216], ["O", 0.7717, 0.3421, 0.9233], ["O", 0.0894, 0.6115, 0.7931], ["O", 0.8889, 0.3809, 0.9986], ["O", 0.6934, 0.321, 0.7871], ["Al", 0.9022, 0.3333, 0.9483], ["O", 0.4698, 0.429, 0.8284], ["O", 0.6768, 0.6761, 0.9806], ["Al", 0.1147, 0.069, 0.6584], ["O", 0.7369, 0.084, 0.66], ["O", 0.459, 0.5598, 0.8975], ["O", 0.545, 0.319, 0.9024], ["O", 0.8082, 0.9625, 0.9385], ["O", 0.9814, 0.1196, 0.6418], ["O", 0.5272, 0.6392, 0.56], ["La", 0.633, 0.8712, 0.7624], ["La", 0.7714, 0.5466, 0.7987], ["O", 0.0593, 0.9579, 0.6921], ["O", 0.8587, 0.8102, 0.6704], ["O", 0.5973, 0.2249, 0.6158], ["O", 0.6361, 0.6278, 0.6993], ["Al", 0.9446, 0.0539, 0.8434], ["La", 0.0495, 0.5964, 0.9086], ["O", 0.3186, 0.9834, 0.8294], ["O", 0.5734, 0.6319, 0.4743], ["O", 0.4507, 0.1875, 0.8426], ["O", 0.462, 0.8202, 0.7884], ["Al", 0.8797, 0.3524, 0.7199], ["O", 0.8946, 0.5714, 0.8589], ["O", 0.4308, 0.48, 0.4931], ["O", 0.436, 0.8359, 0.8918], ["O", 0.7275, 0.3934, 0.5647], ["O", 0.352, 0.3383, 0.6464], ["O", 0.6406, 0.1708, 0.9656], ["O", 0.0399, 0.7871, 0.8865], ["O", 0.6914, 0.173, 0.866], ["O", 0.3907, 0.8443, 0.5727], ["Al", 0.5243, 0.7659, 0.5902], ["O", 0.0272, 0.7879, 0.7382], ["La", 0.5576, 0.7271, 0.8575], ["Al", 0.7496, 0.9086, 0.8919], ["O", 0.7325, 0.7618, 0.8985], ["La", 0.3742, 0.9135, 0.6518], ["Al", 0.9061, 0.6902, 0.6427], ["O", 0.0056, 0.9827, 0.8019], ["O", 0.6445, 0.9364, 0.8569], ["O", 0.0858, 0.6197, 0.9811], ["O", 0.5829, 0.6118, 0.7954], ["O", 0.8876, 0.9523, 0.4861], ["O", 0.575, 0.2319, 0.7077], ["Al", 0.1796, 0.6808, 0.6485], ["La", 0.3995, 0.1925, 0.6016], ["O", 0.7394, 0.4173, 0.714], ["O", 0.9991, 0.157, 0.8801], ["O", 0.4038, 0.2403, 0.9564], ["O", 0.0385, 0.6534, 0.6605], ["Al", 0.4041, 0.0873, 0.8067], ["O", 0.2792, 0.4667, 0.5625], ["O", 0.5079, 0.0745, 0.9025], ["O", 0.4791, 0.3595, 0.5668], ["Al", 0.5398, 0.4497, 0.875], ["O", 0.6753, 0.5058, 0.8669], ["La", 0.295, 0.3445, 0.823], ["Al", 0.4794, 0.9499, 0.5382], ["Al", 0.6246, 0.3377, 0.7402], ["O", 0.8231, 0.5547, 0.6453], ["O", 0.8264, 0.5518, 0.9383], ["O", 0.9799, 0.4205, 0.687], ["Al", 0.4341, 0.2105, 0.8978], ["O", 0.9495, 0.3923, 0.7651], ["Al", 0.6029, 0.1515, 0.6636], ["Al", 0.4721, 0.5191, 0.7838], ["O", 0.5695, 0.8957, 0.9616], ["O", 0.5702, 0.865, 0.6926], ["O", 0.0682, 0.1566, 0.7606], ["O", 0.7911, 0.7073, 0.5131], ["O", 0.0579, 0.2227, 0.5528], ["Al", 0.1469, 0.8579, 0.7184], ["O", 0.1229, 0.0931, 0.4745], ["O", 0.5461, 0.045, 0.7964], ["O", 0.3279, 0.966, 0.9459], ["Al", 0.9277, 0.0859, 0.762], ["La", 0.8691, 0.2329, 0.57], ["Al", 0.4661, 0.9449, 0.927], ["Al", 0.8089, 0.4713, 0.8886], ["Al", 0.9144, 0.4287, 0.639], ["Al", 0.7648, 0.2485, 0.8251], ["O", 0.9155, 0.7686, 0.9559], ["Al", 0.957, 0.8839, 0.9195], ["O", 0.5844, 0.9014, 0.5751], ["O", 0.0659, 0.9799, 0.9327], ["O", 0.8867, 0.9367, 0.8701], ["O", 0.8348, 0.3006, 0.6439], ["O", 0.2367, 0.9334, 0.7527], ["O", 0.1739, 0.8549, 0.5265], ["O", 0.1756, 0.1825, 0.9567], ["O", 0.4223, 0.9007, 0.4872], ["Al", 0.9901, 0.3064, 0.8645], ["La", 0.0984, 0.4173, 0.5401], ["O", 0.8516, 0.3497, 0.8498], ["La", 0.7409, 0.5898, 0.5693], ["O", 0.2456, 0.5615, 0.671], ["O", 0.9658, 0.4337, 0.5894], ["La", 0.358, 0.2887, 0.7112], ["O", 0.4706, 0.0803, 0.6563], ["O", 0.2618, 0.4474, 0.9446], ["La", 0.9729, 0.78, 0.8125], ["Al", 0.5849, 0.7337, 0.6685], ["O", 0.2283, 0.7955, 0.6804], ["Al", 0.4627, 0.6204, 0.5122], ["O", 0.3156, 0.1587, 0.7716], ["O", 0.7871, 0.7426, 0.7926], ["O", 0.3911, 0.0674, 0.5479], ["O", 0.3262, 0.5542, 0.7816], ["La", 0.1815, 0.0723, 0.5439], ["Al", 0.3718, 0.3893, 0.5304], ["Al", 0.313, 0.5545, 0.9059], ["O", 0.2157, 0.1236, 0.6954], ["O", 0.2426, 0.6774, 0.9205], ["O", 0.1908, 0.3621, 0.7512], ["O", 0.2324, 0.5262, 0.8599], ["Al", 0.2703, 0.769, 0.5553], ["O", 0.2135, 0.0356, 0.6183], ["O", 0.6174, 0.9988, 0.5006], ["Al", 0.9327, 0.8792, 0.7094], ["Al", 0.0677, 0.3045, 0.7742], ["Al", 0.6106, 0.3595, 0.5946], ["O", 0.8942, 0.7295, 0.5901], ["O", 0.7823, 0.1776, 0.5058], ["O", 0.2958, 0.2715, 0.89]]}, "structure_after_r2scan": {"lattice_angstrom": [[11.782, 0.0, 0.0], [0.0, 11.782, 0.0], [0.0, 0.0, 32.331]], "sites_fractional": [["Ga", 0.9897, 0.0119, 0.4506], ["In", 0.2247, 0.2174, 0.4548], ["Ga", 0.9736, 0.5054, 0.4572], ["In", 0.2715, 0.7937, 0.4653], ["Ga", 0.515, 0.9775, 0.4543], ["In", 0.7881, 0.2811, 0.4591], ["Ga", 0.4975, 0.5114, 0.4408], ["In", 0.7102, 0.7237, 0.4572], ["As", 0.1118, 0.3765, 0.4139], ["As", 0.3932, 0.1203, 0.4144], ["As", 0.1108, 0.8689, 0.4134], ["As", 0.3678, 0.6421, 0.407], ["As", 0.6196, 0.3667, 0.4123], ["As", 0.8834, 0.1401, 0.4062], ["As", 0.6197, 0.8651, 0.4055], ["As", 0.8729, 0.6303, 0.4102], ["Ga", 0.0055, 0.2561, 0.3634], ["In", 0.2501, 0.9979, 0.367], ["Ga", 0.9997, 0.7468, 0.3649], ["In", 0.2455, 0.4972, 0.3653], ["Ga", 0.4984, 0.2463, 0.3652], ["In", 0.7532, 0.0031, 0.3642], ["Ga", 0.4954, 0.7467, 0.3619], ["In", 0.7476, 0.4969, 0.3642], ["As", 0.1151, 0.125, 0.3189], ["As", 0.385, 0.375, 0.3189], ["As", 0.1151, 0.625, 0.3189], ["As", 0.385, 0.875, 0.3189], ["As", 0.6151, 0.125, 0.3189], ["As", 0.885, 0.375, 0.3189], ["As", 0.6151, 0.625, 0.3189], ["As", 0.885, 0.875, 0.3189], ["Ga", 0.0, 0.0, 0.2733], ["In", 0.25, 0.25, 0.2733], ["Ga", 0.0, 0.5, 0.2733], ["In", 0.25, 0.75, 0.2733], ["Ga", 0.5, 0.0, 0.2733], ["In", 0.75, 0.25, 0.2733], ["Ga", 0.5, 0.5, 0.2733], ["In", 0.75, 0.75, 0.2733], ["As", 0.1151, 0.375, 0.2278], ["As", 0.385, 0.125, 0.2278], ["As", 0.1151, 0.875, 0.2278], ["As", 0.385, 0.625, 0.2278], ["As", 0.6151, 0.375, 0.2278], ["As", 0.885, 0.125, 0.2278], ["As", 0.6151, 0.875, 0.2278], ["As", 0.885, 0.625, 0.2278], ["Ga", 0.0, 0.25, 0.1822], ["In", 0.25, 0.0, 0.1822], ["Ga", 0.0, 0.75, 0.1822], ["In", 0.25, 0.5, 0.1822], ["Ga", 0.5, 0.25, 0.1822], ["In", 0.75, 0.0, 0.1822], ["Ga", 0.5, 0.75, 0.1822], ["In", 0.75, 0.5, 0.1822], ["As", 0.1151, 0.125, 0.1367], ["As", 0.385, 0.375, 0.1367], ["As", 0.1151, 0.625, 0.1367], ["As", 0.385, 0.875, 0.1367], ["As", 0.6151, 0.125, 0.1367], ["As", 0.885, 0.375, 0.1367], ["As", 0.6151, 0.625, 0.1367], ["As", 0.885, 0.875, 0.1367], ["Ga", 0.9959, 0.9989, 0.091], ["In", 0.2523, 0.251, 0.0904], ["Ga", 0.0075, 0.4936, 0.0917], ["In", 0.2488, 0.7566, 0.0871], ["Ga", 0.4983, 0.9997, 0.0936], ["In", 0.7419, 0.2544, 0.0897], ["Ga", 0.4936, 0.5042, 0.0876], ["In", 0.7527, 0.7495, 0.0946], ["As", 0.1287, 0.3817, 0.0434], ["As", 0.3858, 0.115, 0.046], ["As", 0.1066, 0.8823, 0.0395], ["As", 0.3961, 0.6445, 0.0375], ["As", 0.6011, 0.3743, 0.0398], ["As", 0.8613, 0.105, 0.048], ["As", 0.6326, 0.8917, 0.0529], ["As", 0.8778, 0.6159, 0.0525], ["Ga", 0.9727, 0.2562, 0.0203], ["In", 0.236, 0.0266, 0.9942], ["Ga", 0.9889, 0.7276, 0.0052], ["In", 0.2301, 0.5558, 0.9932], ["Ga", 0.5052, 0.2221, 0.9967], ["In", 0.7084, 0.008, 0.9882], ["Ga", 0.5563, 0.767, 0.0008], ["In", 0.7515, 0.5, 0.0015], ["O", 0.8359, 0.9563, 0.7385], ["O", 0.2396, 0.7452, 0.8254], ["O", 0.2098, 0.6841, 0.5982], ["O", 0.6487, 0.7213, 0.6195], ["O", 0.4445, 0.7177, 0.6397], ["O", 0.848, 0.1269, 0.8089], ["La", 0.7449, 0.9041, 0.6155], ["O", 0.5925, 0.4563, 0.6325], ["O", 0.0804, 0.2969, 0.8265], ["O", 0.0344, 0.5852, 0.5011], ["O", 0.4824, 0.398, 0.7434], ["Al", 0.2133, 0.601, 0.8151], ["Al", 0.1842, 0.0672, 0.7487], ["O", 0.8616, 0.1852, 0.7213], ["O", 0.2745, 0.2719, 0.5139], ["Al", 0.6552, 0.2304, 0.9158], ["Al", 0.2576, 0.2829, 0.9427], ["Al", 0.6826, 0.5021, 0.673], ["Al", 0.0397, 0.1135, 0.9325], ["Al", 0.7613, 0.0184, 0.5105], ["La", 0.103, 0.5198, 0.7256], ["O", 0.9863, 0.3718, 0.9102], ["Al", 0.847, 0.1514, 0.6681], ["La", 0.2282, 0.8413, 0.8944], ["O", 0.3209, 0.6798, 0.5127], ["La", 0.9631, 0.7599, 0.525], ["O", 0.81, 0.007, 0.562], ["Al", 0.77, 0.6872, 0.9425], ["O", 0.9033, 0.3902, 0.4859], ["Al", 0.5678, 0.0632, 0.8507], ["Al", 0.3128, 0.8495, 0.7973], ["O", 0.9432, 0.1879, 0.9632], ["La", 0.3746, 0.5084, 0.6223], ["O", 0.7609, 0.3323, 0.9236], ["O", 0.0794, 0.6, 0.7924], ["O", 0.8842, 0.3748, 0.9978], ["O", 0.6804, 0.3073, 0.7866], ["Al", 0.8917, 0.3202, 0.9482], ["O", 0.455, 0.4092, 0.8278], ["O", 0.6679, 0.6686, 0.9819], ["Al", 0.0998, 0.0493, 0.6587], ["O", 0.7239, 0.0693, 0.6587], ["O", 0.4481, 0.5478, 0.8949], ["O", 0.5324, 0.308, 0.9025], ["O", 0.7968, 0.9566, 0.9371], ["O", 0.9676, 0.1025, 0.6424], ["O", 0.5158, 0.6283, 0.5603], ["La", 0.6247, 0.8707, 0.7612], ["La", 0.7552, 0.5315, 0.7978], ["O", 0.0442, 0.9408, 0.6932], ["O", 0.8467, 0.7931, 0.6702], ["O", 0.5882, 0.2129, 0.6144], ["O", 0.6246, 0.6148, 0.6988], ["Al", 0.9324, 0.0394, 0.8431], ["La", 0.0355, 0.5803, 0.9086], ["O", 0.3084, 0.966, 0.8307], ["O", 0.5655, 0.6261, 0.4744], ["O", 0.4373, 0.1707, 0.8434], ["O", 0.4532, 0.8088, 0.7888], ["Al", 0.8662, 0.3375, 0.7199], ["O", 0.8834, 0.5592, 0.8587], ["O", 0.4229, 0.4726, 0.4917], ["O", 0.4281, 0.822, 0.8936], ["O", 0.721, 0.3827, 0.5646], ["O", 0.3416, 0.3226, 0.6456], ["O", 0.6318, 0.1643, 0.9658], ["O", 0.0322, 0.7716, 0.888], ["O", 0.6792, 0.1639, 0.8657], ["O", 0.3805, 0.8309, 0.5722], ["Al", 0.5136, 0.7546, 0.5907], ["O", 0.0108, 0.7715, 0.7388], ["La", 0.5464, 0.7169, 0.8549], ["Al", 0.7382, 0.8987, 0.8911], ["O", 0.7186, 0.7527, 0.8986], ["La", 0.3574, 0.9034, 0.6509], ["Al", 0.8976, 0.6745, 0.6426], ["O", 0.9909, 0.9676, 0.8014], ["O", 0.6338, 0.928, 0.8561], ["O", 0.0683, 0.6118, 0.9814], ["O", 0.567, 0.5899, 0.7957], ["O", 0.8798, 0.9425, 0.4847], ["O", 0.5669, 0.215, 0.707], ["Al", 0.1707, 0.6675, 0.6492], ["La", 0.392, 0.185, 0.598], ["O", 0.7265, 0.4046, 0.7139], ["O", 0.987, 0.1421, 0.8801], ["O", 0.3926, 0.2268, 0.9567], ["O", 0.0299, 0.6379, 0.6606], ["Al", 0.3905, 0.0711, 0.8072], ["O", 0.2732, 0.4589, 0.562], ["O", 0.4996, 0.0638, 0.9036], ["O", 0.4732, 0.3521, 0.5656], ["Al", 0.5279, 0.4363, 0.8734], ["O", 0.664, 0.4909, 0.866], ["La", 0.2807, 0.3264, 0.8218], ["Al", 0.4681, 0.9354, 0.5381], ["Al", 0.612, 0.3227, 0.7395], ["O", 0.8134, 0.5407, 0.6451], ["O", 0.8146, 0.5431, 0.9376], ["O", 0.9672, 0.4064, 0.6877], ["Al", 0.4224, 0.1983, 0.8984], ["O", 0.9357, 0.3751, 0.7654], ["Al", 0.5908, 0.1381, 0.6619], ["Al", 0.4565, 0.499, 0.7831], ["O", 0.5597, 0.8904, 0.9636], ["O", 0.5633, 0.8559, 0.6927], ["O", 0.0537, 0.1396, 0.7595], ["O", 0.7797, 0.7, 0.5139], ["O", 0.0503, 0.2092, 0.5524], ["Al", 0.1319, 0.8404, 0.7196], ["O", 0.1166, 0.0827, 0.4741], ["O", 0.5337, 0.0351, 0.7961], ["O", 0.3189, 0.9541, 0.9463], ["Al", 0.9135, 0.0699, 0.7617], ["La", 0.8622, 0.219, 0.5703], ["Al", 0.4579, 0.9341, 0.9276], ["Al", 0.7971, 0.4592, 0.888], ["Al", 0.9039, 0.4135, 0.6394], ["Al", 0.7534, 0.236, 0.8244], ["O", 0.9002, 0.7622, 0.9565], ["Al", 0.9466, 0.8716, 0.9193], ["O", 0.5741, 0.8891, 0.5749], ["O", 0.0548, 0.9668, 0.9334], ["O", 0.8773, 0.9201, 0.8698], ["O", 0.8231, 0.2861, 0.6442], ["O", 0.2214, 0.9143, 0.7547], ["O", 0.1622, 0.8418, 0.5274], ["O", 0.1646, 0.1696, 0.9573], ["O", 0.415, 0.8907, 0.4863], ["Al", 0.9778, 0.2916, 0.8639], ["La", 0.0915, 0.4053, 0.5409], ["O", 0.84, 0.3365, 0.8495], ["La", 0.7289, 0.5794, 0.5691], ["O", 0.2389, 0.5494, 0.6715], ["O", 0.9607, 0.4163, 0.5906], ["La", 0.3508, 0.2593, 0.7089], ["O", 0.454, 0.0741, 0.6555], ["O", 0.255, 0.434, 0.9444], ["La", 0.9573, 0.7635, 0.813], ["Al", 0.5748, 0.7236, 0.6691], ["O", 0.216, 0.7824, 0.6814], ["Al", 0.4539, 0.6122, 0.5118], ["O", 0.2999, 0.1401, 0.7723], ["O", 0.7712, 0.7294, 0.7933], ["O", 0.3773, 0.0511, 0.5476], ["O", 0.3109, 0.5354, 0.7819], ["La", 0.1697, 0.054, 0.5443], ["Al", 0.3652, 0.383, 0.5295], ["Al", 0.304, 0.5385, 0.9055], ["O", 0.2048, 0.0985, 0.6956], ["O", 0.2407, 0.6567, 0.9287], ["O", 0.1788, 0.3421, 0.7503], ["O", 0.2159, 0.5169, 0.8615], ["Al", 0.2599, 0.7549, 0.5554], ["O", 0.1952, 0.0143, 0.6179], ["O", 0.61, 0.9889, 0.5007], ["Al", 0.9176, 0.8624, 0.7099], ["Al", 0.0542, 0.2871, 0.7732], ["Al", 0.6034, 0.3485, 0.5941], ["O", 0.8858, 0.7154, 0.5902], ["O", 0.7761, 0.1664, 0.5056], ["O", 0.2839, 0.2584, 0.8904]]}, "definitions": "The barrier for holes is the channel's valence edge less the insulator's, and that for electrons is the insulator's conduction edge less the channel's. By our own rule, the glass's valence edge passes over one filled level for every 20 anions, which in oxides usually puts it 0.2 to 0.7 eV under the highest, and with nitrogen can put it further. Its conduction edge passes over up to as many empty levels that are spread over fewer than ten atoms.", "run_times": ["r²SCAN and HSE06 on the channel's crystal in our DFT code (8 atoms): 279 s on 16 vCPUs (AMD EPYC).", "melt, quench and vibrations of the glass with PET-MAD, 6 runs (110 atoms): 1,191 to 2,491 s each on 4 vCPUs (AMD EPYC, Intel Xeon).", "r²SCAN relaxation of the glass in our DFT code, 6 runs (110 atoms): 117 to 290 s each on 16 vCPUs (AMD EPYC).", "levels of the glass in our DFT code, once with HSE06 and twice with dielectric-dependent PBE0, 6 runs (110 atoms): 220 to 383 s each on 16 vCPUs (AMD EPYC, Intel Xeon).", "melt and quench of the insulator on the channel with PET-MAD, 10 runs (250 atoms): 653 to 1,737 s each on 16 vCPUs (AMD EPYC, Intel Xeon).", "r²SCAN relaxation of the stack in our DFT code, 10 runs (250 atoms): 226 to 835 s each on 16 vCPUs (AMD EPYC, Intel Xeon)."]}